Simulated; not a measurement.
{"formula": "BaRhTeO6", "space_group": "P312", "property": "dielectric response", "method": {"name": "r²SCAN finite displacements for the vibrations and the Born charges, by forces and Berry phases, and HSE06 perturbation theory for the electronic permittivity, at 0 K, in its magnetic order and averaged over that order's domains", "program": "dft", "known_error": "In our tests of this method on magnetic insulators in which HSE06 gave a value, most of them with a U, the electronic permittivity was typically 5% from the measured one (12 crystals, whose mean errors reached 10%), and the static one typically 7% (15, many measured at room temperature, whose mean errors reached 21%), but no tested crystal had a moment on a 4d or 5d metal."}, "notes": ["Perturbation theory here doesn't take r²SCAN with spin, so the electronic permittivity is HSE06's, on the same structure.", "The indices and the reflectance, at normal incidence, hold well below the gap and above the vibrations, and the polarisability is by Clausius and Mossotti's relation. A single permittivity is a mean over directions, and the single index and the reflectance follow from the mean electronic permittivity. The principal indices are listed lowest first, and the birefringence is their spread.", "Tensors have x along a and y in the plane of a and b, and a Born tensor is that of the atom at its site's listed position, with a row for each direction of the field.", "The listed frequencies are harmonic, at Γ and transverse, with each degenerate set given once. Stability away from Γ wasn't calculated.", "The static permittivity is for a cell that keeps its shape, so it leaves out any part from a piezoelectric strain.", "The values leave out spin–orbit coupling.", "The remaining notes are on the crystal's structure and ground state.", "The magnetic orders were compared without spin–orbit coupling, which is strong on Rh, and can change which is lowest.", "r²SCAN can choose the wrong magnetic order, or give one to a crystal that really has none."], "caution": "Some of these results are doubtful; see the notes after them.", "structure": {"cell": {"a": 5.238, "c": 5.807}, "sites": [["Ba", "1a", 0, 0, 0], ["Rh", "1d", "1/3", "2/3", 0.5], ["Te", "1f", "2/3", "1/3", 0.5], ["O", "6l", 0.3844, 0.0073, 0.6891]], "relaxed_in": "r²SCAN", "starting_structure": "a calculated one from the Alexandria database"}, "values": {"static_permittivity": 10.5, "electronic_permittivity": 4.02, "ionic_permittivity": 6.44, "refractive_index": 2.0, "principal_refractive_indices": [1.765, 2.113, 2.113], "birefringence": 0.348, "reflectance_below_the_gap": 0.112, "electronic_polarisability_Å3_per_formula_unit": 16.5, "static_permittivity_tensor": [[11.9, 0, 0], [0, 11.9, 0], [0, 0, 7.54]], "electronic_permittivity_tensor": [[4.46, 0, 0], [0, 4.46, 0], [0, 0, 3.12]], "born_charges_e": [{"site": "Ba", "mean": 2.99, "tensor": [[2.54, 0, 0], [0, 2.54, 0], [0, 0, 3.88]]}, {"site": "Rh", "mean": 2.98, "tensor": [[3.6, 0, 0], [0, 3.6, 0], [0, 0, 1.74]]}, {"site": "Te", "mean": 4.89, "tensor": [[6.25, 0, 0], [0, 6.25, 0], [0, 0, 2.17]]}, {"site": "O", "mean": -1.81, "tensor": [[-1.46, 0.5, 0.51], [0.08, -2.67, -0.35], [0.52, -0.18, -1.3]]}], "infrared_active_frequencies_cm-1": [92, 117, 197, 216, 241, 302, 320, 459, 523, 554, 558, 622, 663], "permittivity_that_each_adds": [1.92, 1.17, 0.0, 0.19, 0.08, 0.83, 0.02, 1.72, 0.09, 0.0, 0.14, 0.23, 0.04], "other_optical_frequencies_cm-1": [284, 598, 667], "highest_polar_longitudinal_frequency_cm-1": 690}, "ground_state": {"method": "r²SCAN", "program": "dft", "energy_above_hull_meV_per_atom": 7, "magnetic_order": "antiferromagnetic", "kind_of_order_is_decided_in_this_method": false}, "notes_on_the_results": {"notes": ["Of the 6.44 that the ions add to the mean permittivity, 1.92 comes from the vibration at 92 cm⁻¹ (kinetic energy 70% Ba and 11% Te), 1.72 from that at 459 cm⁻¹ (86% O and 11% Rh) and 1.17 from that at 117 cm⁻¹ (62% Ba, 22% O and 12% Rh). The polar vibrations' mean frequency, weighted by what each adds and taken over inverse squares, is 138 cm⁻¹.", "The lowest optical vibration's kinetic energy is 70% Ba and 11% Te, and the highest one's 100% O.", "Where the gap without exact exchange is narrow or closed, as it is here, HSE06's electronic permittivity can be far off.", "Whether it has a gap depends on its magnetic state, since it is a metal in at least one other that was tried.", "For comparison, the crystal was relaxed again and calculated wholly in PBEsol, with a U of 3.5 eV on Rh. Its volume there is 1.2% smaller. Its gap on the k-mesh is then 0.95 eV. That gives a mean electronic permittivity of 4.93 and a static one of 11.9, with the lowest vibration at 91 cm⁻¹. That relaxation, and any run in PBEsol with phonons or Berry phases, count in this record's times, but not in its values.", "The remaining notes are on the crystal's structure and ground state.", "The magnetic order is undecided, since the lowest states are too close to rank with confidence.", "The gap depends on the order: in r²SCAN and on the same k-points, another state, with a net moment of 1.0 μB per formula unit, has a gap that is 0.19 eV narrower.", "In its magnetic order, a distortion strains the crystal by up to 0.8% and shifts atoms by up to 0.07 Å, which is averaged out in the structure that is given.", "Without a U, the gap in r²SCAN of a compound with moments on an open d shell can be several times too narrow."]}, "run_times": {"this_property": ["r²SCAN finite-difference Γ-point phonons with their ground state (36 atoms, 75 k-points, spin-polarised): 51 min on 16 vCPUs (AMD EPYC).", "r²SCAN single point with Berry-phase polarisation, 55 runs (36 atoms, 100 k-points, spin-polarised): 47 s to 7.8 min each on 16 vCPUs, summing to 1.9 h.", "HSE06 single point (36 atoms, 18 k-points, spin-polarised): 1.8 min on 16 vCPUs (AMD EPYC).", "HSE06 DFPT permittivity and Born charges with their ground state (36 atoms, 18 k-points, further k-points of its own for the field's response, spin-polarised): 15 min on 32 vCPUs (AMD EPYC).", "PBEsol+U single point, 2 runs (36 atoms, 18 k-points, spin-polarised): 36 to 47 s each on 4 vCPUs (AMD EPYC).", "PBEsol+U single point, 2 runs (36 atoms, spin-polarised): 60 s (75 k-points) and 64 s (96 k-points) on 16 vCPUs (AMD EPYC).", "PBEsol+U search for the lowest filling of the orbitals (36 atoms, 9 k-points, spin-polarised, light settings): 3.5 min on 4 vCPUs (AMD EPYC).", "PBEsol+U relaxation (36 atoms, 45 k-points, spin-polarised, 8 steps): 58 s on 16 vCPUs (AMD EPYC).", "PBEsol+U single point with band energies, 2 runs (36 atoms, 75 k-points, spin-polarised): 77 s (bands at 35 k-points) and 2.2 min (bands at 108 k-points) on 16 vCPUs (AMD EPYC).", "PBEsol+U DFPT Γ-point phonons, permittivity and Born charges with their ground state (36 atoms, 48 k-points, further k-points of its own for the field's response, spin-polarised): 7.6 min on 16 vCPUs (AMD EPYC).", "Together these used 57 vCPU-hours."]}}